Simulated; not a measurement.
{"material": "amorphous SiO₂/largely crystalline HfO₂ with an oxide layer of 75% In and 25% Lu", "family": "dipole layers between amorphous silica and largely crystalline hafnia", "design": {"dopant": "In", "codopant": "Lu", "share": 25}, "added_cations_1e14_per_cm2": {"In": 5.44, "Lu": 1.81}, "method": "Learned potentials made this structure. NEP89 quenched the two films, and PET-MAD relaxed them, and then, with every mass set to 25 u, melted the middle of the stack at 5000 K, held it at 3200 K for 4.5 ps, cooled it to 1400 K in 9 ps and then to 100 K, and relaxed it. r²SCAN at 500 eV (PAW, Γ point, dipole correction) then relaxed it for up to 12 steps, towards 0.12 eV/Å. Atoms tagged 0 stayed where the potentials put them, and those tagged 2 moved as one body. The undoped stacks' and crystalline oxides' values were calculated beforehand in the DFT code, with the same PAW files. A threshold shift is the vacuum step of a blank, which is the same stack with a layer of HfO₂, less this stack's.", "check_against_measurements": "This method missed its check: for six elements, differences between mean shifts were 0.32 V off, where 0.25 was allowed and predicting no change gives 0.44. That supports a large change's direction, and not its size. The other quantities are unchecked. No measured shift was compared for In. No measured shift was compared for Lu.", "limits": "There is no silicon channel, gate metal or fixed charge, and the layer was put at the interface by hand. The potentials have no explicit long-range electrostatics. PET-MAD's energies favour large dipoles more than r²SCAN's do, so it probably exaggerates differences between layers. The slab's free faces can set its gap. The melt's height is fixed by an assumed volume for each oxide, which the added thickness mostly repeats.", "note": "This is one small glass. Its step scatters from glass to glass by 0.6 to 1.2 V, depending on the layer, so only the mean of many is a prediction. A state's shares are as the DFT code divides it among the atoms, and another division would give other shares.", "zero_of_the_shifts": "The blank only adds HfO₂ to HfO₂, which should shift nothing, yet its vacuum step lies 0.26 ± 0.05 V from that of the stack with no layer, for an unknown cause. So the zero of these shifts is unsure by about that much, and those from the blank were mostly more negative than the measured ones. This layer's mean shift is negative from the blank and positive from the stack with no layer, so the calculation doesn't show which way it moves a threshold.", "threshold_shift_of_all_cells_V": {"mean": -0.205, "standard_error": 0.072, "cells": 127, "mean_from_the_stack_with_no_layer": 0.057}, "r2SCAN": {"vacuum_step_hafnia_less_silica_eV": -1.421, "slab_gap_eV": 3.398, "highest_filled_state_shares": {"O": 0.93, "Si": 0.0, "Hf": 0.04, "In": 0.01, "Lu": 0.02}, "lowest_empty_state_shares": {"O": 0.54, "Si": 0.02, "Hf": 0.13, "In": 0.3, "Lu": 0.02}, "threshold_shift_V": -0.269, "largest_force_left_eV_per_angstrom": 0.049, "dopants": {"In": {"effective_coordination_number": 4.74, "oxygen_bond_angstrom": 2.129, "share_of_its_oxygens_on_Si": 0.33, "share_of_its_oxygens_on_Hf": 0.78}, "Lu": {"effective_coordination_number": 5.15, "oxygen_bond_angstrom": 2.185, "share_of_its_oxygens_on_Si": 0.36, "share_of_its_oxygens_on_Hf": 0.73}}, "Si_O_Si_bridges": 40, "oxygens_on_one_Si": 16, "O_O_bonds": 0}, "structure_from_the_learned_potentials": {"cell_angstrom": [10.5, 10.5, 29.0], "elements": "O O O O O O O O O Si O O Si Si O Si Si Si O O O O O O O Si O O O O O Si O O O O O O O O O O Si Si Si O Si O O O Si O O O Si Si O O Si Si Si O Si O Si Si O O Si O Si Si O Hf O O O O O O O Hf Hf O O O Hf Hf O Hf O O O Hf Hf O Hf O O O Hf O O O O O O Hf O O O O Hf O O Hf O Hf Hf O O O O Hf O Hf O O O O O Hf O Hf Hf O Hf Hf O Hf O Hf O O In Lu In O O O O O In In O O In O O In O Lu O O", "tags": "10010001001010111010110111011000110111100011001000000010111011111011000022212112122111212112221111111212121121222111112212211211122222122122212211111111111111111111", "positions_angstrom": [[0.933, 10.468, 10.307], [7.977, 2.748, 7.095], [0.426, 9.484, 7.678], [2.114, 0.193, 17.286], [2.584, 2.646, 5.968], [4.185, 0.449, 6.429], [9.515, 9.741, 5.491], [1.623, 5.72, 10.117], [2.039, 4.202, 7.994], [7.746, 1.691, 8.291], [10.024, 9.25, 12.631], [6.371, 1.012, 7.834], [2.151, 0.859, 9.723], [0.568, 9.525, 6.051], [9.535, 3.012, 19.551], [5.197, 4.663, 9.786], [1.535, 6.542, 11.5], [9.56, 9.828, 8.465], [5.863, 0.451, 10.439], [1.297, 8.131, 5.554], [5.21, 5.392, 11.226], [3.442, 10.444, 10.042], [8.597, 4.931, 5.854], [8.449, 5.066, 12.996], [7.542, 2.259, 9.786], [0.882, 2.58, 11.861], [0.085, 3.268, 6.466], [10.24, 3.696, 11.389], [5.485, 4.067, 18.582], [8.351, 9.051, 7.71], [9.152, 0.88, 8.295], [5.559, 10.349, 7.087], [1.86, 2.222, 10.571], [8.64, 5.775, 10.476], [2.138, 6.81, 7.73], [5.15, 8.447, 10.789], [9.52, 9.089, 9.947], [6.509, 2.276, 12.221], [2.18, 5.124, 15.339], [9.245, 4.48, 8.438], [2.243, 1.184, 8.12], [7.773, 6.522, 7.805], [9.444, 5.049, 11.704], [5.794, 8.31, 12.305], [9.147, 3.828, 6.929], [1.614, 5.299, 5.671], [3.116, 4.825, 16.61], [8.038, 7.598, 5.468], [1.598, 0.23, 5.718], [6.657, 4.666, 9.065], [1.607, 3.85, 6.476], [4.051, 5.562, 8.988], [10.165, 6.702, 6.834], [6.602, 9.758, 5.947], [6.184, 2.017, 10.662], [1.216, 6.734, 6.394], [1.846, 3.234, 12.961], [4.742, 4.457, 13.58], [4.905, 9.767, 9.882], [2.69, 1.112, 6.551], [4.414, 5.719, 12.599], [5.046, 7.099, 13.14], [0.188, 9.259, 11.086], [7.364, 8.038, 12.286], [2.264, 0.189, 15.606], [8.066, 5.465, 8.985], [0.013, 1.348, 12.447], [0.978, 1.024, 15.054], [8.619, 6.443, 6.432], [5.19, 9.317, 8.319], [2.451, 5.576, 8.742], [8.099, 9.102, 6.098], [5.557, 4.231, 21.714], [4.088, 7.732, 23.102], [2.792, 2.484, 23.477], [0.086, 6.825, 15.272], [5.234, 9.481, 23.527], [6.935, 6.016, 19.837], [7.54, 0.137, 17.686], [8.087, 4.233, 21.524], [8.042, 7.254, 15.322], [6.674, 5.981, 22.005], [1.423, 2.484, 22.002], [9.782, 9.808, 15.961], [6.974, 2.389, 19.977], [3.949, 9.178, 19.049], [1.425, 9.483, 22.0], [9.76, 0.433, 14.051], [10.486, 2.481, 23.528], [8.464, 1.036, 19.325], [6.672, 8.05, 17.804], [2.793, 9.486, 23.474], [2.791, 5.987, 23.476], [4.088, 0.731, 23.104], [7.768, 4.171, 19.222], [1.533, 7.801, 17.619], [0.466, 4.316, 18.99], [8.908, 2.24, 14.6], [2.016, 2.482, 19.742], [0.07, 6.185, 12.213], [5.704, 9.835, 18.306], [2.838, 7.733, 21.517], [1.546, 9.544, 19.733], [5.232, 5.98, 23.527], [2.368, 4.421, 17.996], [8.042, 5.984, 23.481], [5.299, 9.673, 13.034], [0.151, 9.553, 17.927], [0.307, 4.234, 21.715], [7.716, 10.224, 14.486], [0.308, 7.734, 21.714], [10.486, 9.483, 23.527], [9.338, 7.733, 23.107], [9.425, 5.635, 18.913], [9.401, 9.635, 19.493], [5.687, 0.272, 14.566], [4.623, 1.153, 18.371], [9.224, 6.075, 16.751], [4.086, 4.23, 23.105], [8.088, 0.733, 21.523], [3.796, 6.324, 16.749], [8.044, 2.485, 23.482], [8.089, 7.732, 21.523], [1.932, 7.232, 15.743], [7.819, 2.66, 17.675], [6.675, 2.483, 22.007], [6.782, 9.6, 19.948], [2.298, 9.11, 15.168], [10.338, 4.263, 17.0], [2.837, 0.733, 21.518], [5.56, 0.733, 21.715], [9.34, 0.731, 23.106], [0.309, 0.733, 21.711], [1.423, 5.984, 22.001], [2.669, 7.588, 19.394], [5.234, 2.482, 23.532], [6.676, 9.482, 22.004], [2.817, 0.625, 19.211], [5.562, 7.732, 21.714], [9.338, 4.232, 23.109], [8.043, 9.485, 23.48], [7.862, 9.08, 16.221], [2.835, 4.233, 21.52], [10.485, 5.983, 23.53], [3.28, 3.107, 14.313], [7.176, 3.416, 13.751], [9.577, 2.362, 16.539], [5.678, 9.676, 16.166], [4.047, 3.553, 16.238], [4.127, 6.285, 19.483], [6.082, 2.189, 15.132], [3.592, 0.976, 14.985], [8.91, 7.376, 13.421], [8.177, 7.835, 19.452], [10.156, 1.04, 18.024], [5.009, 3.048, 10.087], [3.725, 4.188, 19.655], [7.473, 5.221, 17.195], [1.364, 8.114, 11.197], [5.758, 2.548, 17.171], [2.802, 6.1, 12.411], [5.667, 6.213, 17.952], [1.447, 5.942, 19.921], [9.26, 7.946, 17.597]]}, "structure_after_r2SCAN": {"cell_angstrom": [10.5, 10.5, 29.0], "elements": "O O O O O O O O O Si O O Si Si O Si Si Si O O O O O O O Si O O O O O Si O O O O O O O O O O Si Si Si O Si O O O Si O O O Si Si O O Si Si Si O Si O Si Si O O Si O Si Si O Hf O O O O O O O Hf Hf O O O Hf Hf O Hf O O O Hf Hf O Hf O O O Hf O O O O O O Hf O O O O Hf O O Hf O Hf Hf O O O O Hf O Hf O O O O O Hf O Hf Hf O Hf Hf O Hf O Hf O O In Lu In O O O O O In In O O In O O In O Lu O O", "tags": "10010001001010111010110111011000110111100011001000000010111011111011000022212112122111212112221111111212121121222111112212211211122222122122212211111111111111111111", "positions_angstrom": [[0.901, 10.677, 10.256], [7.977, 2.748, 7.095], [0.426, 9.484, 7.678], [2.136, 0.848, 16.993], [2.584, 2.646, 5.968], [4.185, 0.449, 6.429], [9.515, 9.741, 5.491], [1.642, 5.821, 10.105], [2.039, 4.202, 7.994], [7.746, 1.691, 8.291], [10.117, 9.581, 12.569], [6.371, 1.012, 7.834], [2.172, 0.991, 9.716], [0.568, 9.525, 6.051], [9.535, 3.726, 19.296], [5.213, 4.724, 9.785], [1.611, 6.756, 11.413], [9.56, 9.828, 8.465], [5.846, 0.499, 10.405], [1.297, 8.131, 5.554], [5.35, 5.571, 11.154], [3.43, 10.535, 10.061], [8.597, 4.931, 5.854], [8.502, 5.422, 12.936], [7.523, 2.278, 9.795], [0.915, 2.935, 11.651], [0.085, 3.268, 6.466], [10.215, 3.988, 11.204], [5.468, 4.817, 18.278], [8.351, 9.051, 7.71], [9.152, 0.88, 8.295], [5.559, 10.349, 7.087], [1.93, 2.428, 10.446], [8.627, 5.966, 10.41], [2.138, 6.81, 7.73], [5.129, 8.536, 10.799], [9.564, 9.14, 9.952], [6.386, 2.276, 12.266], [2.138, 5.722, 15.02], [9.245, 4.48, 8.438], [2.243, 1.184, 8.12], [7.773, 6.522, 7.805], [9.49, 5.344, 11.646], [5.87, 8.556, 12.276], [9.147, 3.828, 6.929], [1.614, 5.299, 5.671], [3.084, 5.459, 16.29], [8.038, 7.598, 5.468], [1.598, 0.23, 5.718], [6.657, 4.666, 9.065], [1.607, 3.85, 6.476], [4.051, 5.562, 8.988], [10.165, 6.702, 6.834], [6.602, 9.758, 5.947], [6.155, 2.05, 10.659], [1.216, 6.734, 6.394], [1.84, 3.742, 12.676], [4.791, 4.715, 13.435], [4.873, 9.822, 9.862], [2.69, 1.112, 6.551], [4.523, 6.005, 12.483], [5.244, 7.287, 13.121], [0.24, 9.446, 11.043], [7.45, 8.399, 12.181], [2.268, 0.8, 15.325], [8.066, 5.465, 8.985], [0.072, 1.704, 12.236], [1.002, 1.677, 14.806], [8.619, 6.443, 6.432], [5.19, 9.317, 8.319], [2.451, 5.576, 8.742], [8.099, 9.102, 6.098], [5.545, 5.005, 21.414], [4.075, 8.506, 22.801], [2.78, 3.259, 23.176], [0.054, 7.459, 15.001], [5.222, 10.255, 23.227], [6.91, 6.773, 19.541], [7.526, 0.865, 17.408], [8.075, 5.007, 21.224], [8.014, 7.899, 15.159], [6.662, 6.755, 21.705], [1.411, 3.259, 21.701], [9.782, 10.449, 15.722], [6.95, 3.138, 19.674], [3.919, 9.95, 18.783], [1.412, 10.257, 21.699], [9.752, 0.955, 13.851], [10.473, 3.255, 23.228], [8.472, 1.794, 19.029], [6.626, 8.778, 17.528], [2.78, 10.26, 23.174], [2.779, 6.762, 23.175], [4.075, 1.506, 22.804], [7.772, 4.917, 18.947], [1.53, 8.479, 17.316], [0.473, 5.021, 18.738], [8.906, 2.774, 14.311], [1.981, 3.252, 19.447], [0.147, 6.441, 12.127], [5.668, 10.575, 18.003], [2.825, 8.507, 21.217], [1.517, 10.293, 19.441], [5.22, 6.755, 23.227], [2.337, 5.194, 17.708], [8.03, 6.758, 23.18], [5.295, 9.889, 12.988], [0.134, 10.279, 17.674], [0.295, 5.008, 21.415], [7.729, 10.794, 14.19], [0.296, 8.508, 21.414], [10.474, 10.257, 23.227], [9.326, 8.507, 22.807], [9.432, 6.341, 18.661], [9.384, 10.4, 19.232], [5.723, 0.866, 14.173], [4.598, 1.892, 18.125], [9.221, 6.771, 16.548], [4.074, 5.005, 22.805], [8.075, 1.507, 21.222], [3.797, 6.952, 16.353], [8.031, 3.259, 23.182], [8.077, 8.506, 21.222], [1.92, 7.871, 15.462], [7.849, 3.396, 17.406], [6.662, 3.258, 21.707], [6.743, 10.348, 19.65], [2.26, 9.729, 14.87], [10.334, 4.966, 16.743], [2.825, 1.508, 21.218], [5.547, 1.508, 21.415], [9.328, 1.506, 22.805], [0.296, 1.507, 21.411], [1.41, 6.759, 21.701], [2.647, 8.349, 19.103], [5.222, 3.256, 23.231], [6.663, 10.257, 21.704], [2.796, 1.372, 18.917], [5.549, 8.506, 21.414], [9.325, 5.006, 22.808], [8.031, 10.26, 23.18], [7.826, 9.758, 15.973], [2.822, 5.008, 21.22], [10.472, 6.758, 23.229], [3.152, 3.583, 14.138], [7.055, 3.86, 13.503], [9.573, 3.084, 16.225], [5.698, 10.41, 15.886], [3.951, 4.12, 16.02], [4.111, 7.062, 19.107], [6.132, 2.738, 14.989], [3.607, 1.521, 14.659], [9.019, 7.803, 13.326], [8.118, 8.608, 19.172], [10.167, 1.764, 17.716], [4.999, 3.126, 10.15], [3.708, 4.974, 19.345], [7.478, 5.924, 16.949], [1.443, 8.328, 11.115], [5.773, 3.232, 16.95], [2.949, 6.435, 12.264], [5.656, 6.925, 17.586], [1.441, 6.703, 19.633], [9.244, 8.659, 17.376]]}, "run_times": ["melt and quench of 2 cells with the learned potential PET-MAD, 64 runs (164 atoms): 2,206 to 5,253 s each on 4 vCPUs (AMD EPYC, Intel Xeon).", "r²SCAN relaxation, 128 runs (164 atoms): 121 to 874 s each on 16 vCPUs (AMD EPYC, Intel Xeon).", "HSE06 single point, 4 runs (164 atoms): 380 to 559 s each on 16 vCPUs (AMD EPYC)."]}